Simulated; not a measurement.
{"formula": "Ca4P6O19", "space_group": "P-1", "property": "point defect", "of": {"defect": "interstitial Ca"}, "method": {"name": "HSE06 supercell at one k-point, with the atoms held where r²SCAN left them after a search in PBEsol, and corrected for its size", "program": "VASP 6.6.1, with our DFT code for the band gap and the permittivities, and pydefect 0.10.1 for the correction"}, "notes": ["Charges from +2 to 0 were calculated, in a supercell of 116 atoms whose images lie 11.3 Å apart. There, at one mean-value k-point, away from Γ, VASP relaxed seven defect structures with PBEsol, and then, with r²SCAN, the best at each charge that the defect held. A relaxation stops, often at its first step in the second functional, once it is predicted to gain under 4 meV more in the first or 8 meV in the second, and that gain is counted. One that runs out of steps may have up to 50 meV left. The size correction (after Kumagai and Oba) uses a static permittivity of 6.1 to 10.7 by axis.", "Only its likeliest places were calculated, so a lower one may have been missed. Only the nearest neighbours are listed, so longer bonds may be left out.", "The remaining notes are on the crystal's structure and ground state.", "The gap in r²SCAN is typically 20 to 30% too narrow, by our tests."], "caution": "Some of these results are doubtful; see the notes after them.", "values": {"host_band_gap_eV": 7.43, "stable_charges": [2, 0], "further_charges_may_be_stable": true, "transition_levels": [{"charges": "+2/0", "above_valence_band_eV": 4.54, "below_conduction_band_eV": 2.9}]}, "structure": {"cell": {"a": 6.872, "b": 9.173, "c": 12.82, "alpha": 109.59, "beta": 99.91, "gamma": 91.63}, "sites": [["Ca", "2i", 0.0264, 0.1837, 0.1478], ["Ca", "2i", 0.0986, 0.6484, 0.3338], ["Ca", "2i", 0.1878, 0.0094, 0.6348], ["Ca", "2i", 0.3537, 0.8716, 0.1223], ["P", "2i", 0.125, 0.1875, 0.88], ["P", "2i", 0.2049, 0.6307, 0.6212], ["P", "2i", 0.2728, 0.0526, 0.3754], ["P", "2i", 0.2857, 0.4621, 0.0923], ["P", "2i", 0.3733, 0.3314, 0.5833], ["P", "2i", 0.465, 0.759, 0.8496], ["O", "2i", 0.0023, 0.1172, 0.9436], ["O", "2i", 0.0061, 0.7753, 0.2126], ["O", "2i", 0.0496, 0.5941, 0.6795], ["O", "2i", 0.1113, 0.0958, 0.2973], ["O", "2i", 0.1286, 0.4324, 0.1523], ["O", "2i", 0.1601, 0.7245, 0.5462], ["O", "2i", 0.1792, 0.9681, 0.4417], ["O", "2i", 0.2197, 0.2677, 0.6307], ["O", "2i", 0.2404, 0.35, 0.9652], ["O", "2i", 0.2891, 0.0892, 0.8369], ["O", "2i", 0.2887, 0.477, 0.5504], ["O", "2i", 0.3066, 0.8138, 0.9163], ["O", "2i", 0.3355, 0.6204, 0.0943], ["O", "2i", 0.3502, 0.1336, 0.1202], ["O", "2i", 0.3892, 0.2156, 0.4635], ["O", "2i", 0.3902, 0.7255, 0.7181], ["O", "2i", 0.4241, 0.6185, 0.3492], ["O", "2i", 0.4378, 0.9725, 0.3201], ["O", "2i", 0.4901, 0.4047, 0.1422]], "relaxed_in": "r²SCAN", "starting_structure": "a calculated one from the Materials Project"}, "ground_state": {"method": "r²SCAN", "program": "our DFT code", "energy_above_hull_meV_per_atom": 1, "magnetic_order": "none"}, "notes_on_the_results": {"notes": ["VASP then ran HSE06 on three of the defect's structures and on the perfect cell, with the atoms held. Those are the states that were stable in r²SCAN or might become so, and the hybrid hasn't tested any other charge. The valence-band top is the perfect cell's highest level, moved by r²SCAN's step from its k-point to the true top, and the gap of 7.4 eV is HSE06's by our DFT code.", "As the Fermi level rises through the gap, the defect's charge goes from +2 to 0. (+2/0) lies 4.54 eV above the valence-band top and 2.90 eV below the conduction-band bottom. It takes more than one electron at once (negative U), and there the charge +1 lies 0.87 eV higher. No negative state was found to be stable in the gap.", "Counting from the valence-band top, the study from r²SCAN's energies, in the same gap, has (+2/0) at 4.43 eV.", "At a charge of +2, it has 7 O at 2.30 to 2.61 Å. At a charge of 0, it has 8 O at 2.27 to 2.77 Å, and one O atom has moved 1.0 Å off its site.", "No run was made at a negative charge, since the search stops where PBEsol shows no level of the defect's own for more electrons, so such a state isn't ruled out.", "HSE06 often makes so wide a gap too narrow, by a few tenths of an eV or, in the widest, by over 2 eV, so levels may lie further from one edge or both than is given, and one just inside the true gap may be missed."], "on_the_method": {"known_error": "This sort of defect wasn't checked systematically, but donors' levels deeper than 0.1 eV were 0.3 eV from measured ones on average, and anion vacancies' 0.5 eV."}}, "run_times": {"this_property": ["Our DFT code, r²SCAN single point (58 atoms, 18 k-points): 13 s on 16 vCPUs (AMD EPYC).", "Our DFT code, HSE06 single point with band energies (58 atoms, 12 k-points, bands at 1 k-point): 4.4 min on 32 vCPUs (AMD EPYC).", "Our DFT code, r²SCAN single point with band energies (58 atoms, 36 k-points, bands at 4 k-points): 26 s on 16 vCPUs (AMD EPYC).", "Our DFT code, r²SCAN DFPT Γ-point phonons, permittivity and Born charges with their ground state (58 atoms, 18 k-points, further k-points of its own for the field's response): 5.6 min on 16 vCPUs (AMD EPYC).", "pydefect, finite-size charge corrections, 9 runs: 2 to 3 s each on 4 vCPUs, summing to 21 s.", "Its runs, timed or not, include those on the perfect crystal, and the semilocal search for the defect's structures."]}}